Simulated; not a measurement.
{"formula": "AgPdCl4", "space_group": "P-1", "property": "one free layer's structure and bands, and the energy to peel it off the crystal", "method": {"name": "r²SCAN+rVV10, with HSE06 for the gap that is marked so", "program": "dft", "known_error": "Layers with moments or a Hubbard U are all but untested against measurement, and in our tests of r²SCAN+rVV10 on others its exfoliation energies lay within the wide scatter of measurements for three crystals and 35% under the one measurement for a fourth, the gaps of 11 monolayers were on average a fifth narrower than tunnelling spectra give on a substrate (which itself narrows them), and the ionisation energies of three dichalcogenides were within 0.15 eV of the usual values on a substrate, so that with the narrow gaps their affinities came out 0.4 to 0.6 eV too large, while wide-gap BN's ionisation energy was 1.5 eV too small. Those tests were all without HSE06."}, "notes": ["The gap is called direct or indirect in the zone of the layer's magnetic cell.", "Here k is in the reciprocal vectors of the layer's cell.", "The layer's values leave out spin–orbit coupling.", "The free layer keeps the order of spins that it has within the crystal, and no other was tried.", "The shortest contact between the crystal's layers is Cl–Cl.", "The layer was relaxed with about 14 Å of vacuum between its images, keeping its symmetry, and wasn't tested for distortions or unstable vibrations.", "The space group and the ground state are the bulk crystal's, as are the sizes of the errors in the later notes, though their warnings about the method hold for the layer too.", "The remaining notes are on the crystal's structure and ground state.", "Without a U, the gap in r²SCAN+rVV10 of a compound with moments on an open d shell can be several times too narrow.", "r²SCAN+rVV10 can choose the wrong magnetic order, or give one to a crystal that really has none."], "caution": "Some of these results are doubtful; see the notes after them.", "structure": {"free_layer": {"layer_group_in_its_standard_setting": "p-1", "cell": {"a": 7.759, "b": 12.977, "gamma": 95.66}, "columns": ["element", "x", "y", "height_Å", "moment_within_its_sphere_μB"], "atoms": [["Ag", 0.1861, 0.2526, -0.102, 0.32], ["Ag", 0.6861, 0.2526, -0.102, -0.32], ["Ag", 0.3139, 0.7474, 0.102, 0.32], ["Ag", 0.8139, 0.7474, 0.102, -0.32], ["Pd", 0.0, 0.0, 0.0, 0.0], ["Pd", 0.0, 0.5, 0.0, 0.0], ["Pd", 0.5, 0.0, 0.0, 0.0], ["Pd", 0.5, 0.5, 0.0, 0.0], ["Cl", 0.1294, 0.3998, -1.54, 0.1], ["Cl", 0.6294, 0.3998, -1.54, -0.1], ["Cl", 0.3441, 0.8932, -1.502, 0.1], ["Cl", 0.844, 0.8932, -1.502, -0.1], ["Cl", 0.4669, 0.1394, -1.381, -0.1], ["Cl", 0.9669, 0.1394, -1.381, 0.1], ["Cl", 0.0954, 0.6433, -1.264, 0.1], ["Cl", 0.5954, 0.6433, -1.264, -0.1], ["Cl", 0.4046, 0.3567, 1.264, 0.1], ["Cl", 0.9046, 0.3567, 1.264, -0.1], ["Cl", 0.0331, 0.8606, 1.381, -0.1], ["Cl", 0.5331, 0.8606, 1.381, 0.1], ["Cl", 0.156, 0.1068, 1.502, 0.1], ["Cl", 0.656, 0.1068, 1.502, -0.1], ["Cl", 0.3706, 0.6002, 1.54, 0.1], ["Cl", 0.8706, 0.6002, 1.54, -0.1]], "relaxed_in": "r²SCAN+rVV10"}, "bulk_crystal": {"cell": {"a": 3.873, "b": 7.83, "c": 9.462, "alpha": 79.92, "beta": 83.92, "gamma": 79.96}, "sites": [["Ag", "2i", 0.0877, 0.2661, 0.2457], ["Pd", "1a", 0, 0, 0], ["Pd", "1h", 0.5, 0.5, 0.5], ["Cl", "2i", 0.2611, 0.7193, 0.9648], ["Cl", "2i", 0.1941, 0.4369, 0.7198], ["Cl", "2i", 0.2072, 0.9508, 0.2251], ["Cl", "2i", 0.4448, 0.2261, 0.4541]], "relaxed_in": "r²SCAN+rVV10", "starting_structure": "a calculated one from the Alexandria database"}}, "values": {"exfoliation_energy_meV_per_Å2": null, "layer_band_gap_eV": null, "layer_spacing_in_the_crystal_Å": 5.47, "shortest_contact_between_layers_Å": 3.42}, "ground_state": {"method": "r²SCAN+rVV10", "program": "dft", "energy_above_hull_meV_per_atom": 50, "magnetic_order": "antiferromagnetic"}, "notes_on_the_results": {"notes": ["The state of the free layer is in doubt, since its cell was still changing at our limit on its steps. So the relaxed layer's figures are unreliable, and none is given as a value. Its structure is given as its runs left it.", "The layer's gap comes out indirect, with its valence top at Γ and its conduction bottom at k = (0, 0.5), but by under 0.1 eV, too little for the method to settle.", "In HSE06, by the DFT code, at the same positions and without spin–orbit coupling, the layer's gap is 1.27 eV. The crystal's gap in HSE06 is 1.26 eV.", "The cell given is the layer's magnetic one, with 2 times the area of its chemical cell.", "The remaining notes are on the crystal's structure and ground state.", "The crystal's relaxation moved far from the starting structure."]}, "run_times": {"this_property": ["r²SCAN+rVV10 single point, 12 runs (24 atoms, spin-polarised): from 24 s (84 k-points) to 1.8 min (12 k-points, cell with vacuum) on 16 vCPUs, summing to 14 min.", "r²SCAN+rVV10 relaxation in a fixed cell, 12 runs (24 atoms, 12 k-points, spin-polarised, cell with vacuum): from 22 s (3 steps) to 2.5 min (4 steps) on 16 vCPUs, summing to 13 min.", "r²SCAN+rVV10 single point with band energies, 2 runs (24 atoms, 12 k-points, spin-polarised, cell with vacuum): 3.8 min (bands at 56 k-points) and 4.4 min (bands at 89 k-points) on 16 vCPUs (Intel Xeon).", "HSE06 single point with band energies, 2 runs (24 atoms, spin-polarised): 98 s (18 k-points, bands at 4 k-points) and 2.0 min (4 k-points, bands at 3 k-points, cell with vacuum) on 32 vCPUs (Intel Xeon).", "Together these used 11 vCPU-hours."]}}